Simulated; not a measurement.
{"title": "A matched pair for the selective deposition of W: WF₆, with no inhibitor, on TiN(100) and on Al₂O₃", "precursor": "WF₆ [tungsten hexafluoride]", "co-reactant": "H₂ [hydrogen]", "series": ["Selective deposition: each precursor, with no inhibitor, on two surfaces. The first is bare TiN(100), and the second is amorphous Al₂O₃ with 7.2 OH per nm²"], "method": "Plane-wave PAW DFT, on periodic slabs. Learned potentials quenched any glass and proposed the poses and paths, and r²SCAN+rVV10 refined the lowest, so it gives the structures, bond lengths and charges. The other functionals' energies are single points on those structures, with hybrids only where the slab has a gap. A lower pose or path may exist, and only a few sorts of first reaction were searched.", "known_errors": "Such calculations failed our test of whether they predict a measured selectivity. A kinetic rule, which we fixed beforehand, turned their energies into a call of growth on one surface, on the other, or with no selectivity. It was right for 22 of 50 published cases (44%), where always saying “no selectivity” is right for 25. Of the 25 selective cases it got 6 and had 3 backwards, and it called 9 of the other 25 selective. Where all the functionals agreed it was right for 19 of 38. On 24 further cases it got 11, as does that same guess. This tests the slabs, the energies and that rule together, and says nothing of any one energy's accuracy. The simpler comparisons of rates that are given here weren't tested themselves, and neither they nor the methods' agreement should be read as a forecast of whether or where a film grows. Each surface is one small, ideal patch, which is taken to stay as it is. A rate is that of the most reactive site that was found, however scarce, so a face with few such sites can seem as reactive as one with many. Steps, grain boundaries, dirt, later reactions, the precursor's decomposition in the gas and the growth of nuclei are left out, so a ratio of first steps' rates isn't a film's selectivity. This method's transition states missed our check against measurements: r²SCAN+rVV10 put 18 of 19, mostly of small molecules on silicon and metals, lower against the gas than experiments do, and was off by 0.38 eV on average (76% of their mean size, or 3.7 decades in a rate at 250 °C), and rev-vdW-DF2 by 0.30 eV (59%). A second check judged r²SCAN+rVV10's mean errors by pass marks that we fixed beforehand. Its measurements are mostly of small molecules, and its desorptions mostly of weakly bound ones, near 200 K. The 55 free-energy barriers to desorption from metals were 22% off, mostly too high, which passes, but is no better than guessing one value for all (rev-vdW-DF2 was 30% off, mostly too low, and misses). Without Au and Ag r²SCAN+rVV10's error is 32%, which would miss. The 31 on bare oxides and graphite were 18% off, which passes (rev-vdW-DF2 was 29% off, and misses). The 20 prefactors of desorption were 1.5 decades off, mostly too high, which only just passes, but is no better than guessing one value for all. The 16 free-energy barriers to a first reaction on metals were 26% off, mostly too low, which misses (rev-vdW-DF2 was 26% off, mostly too low, and misses). The 14 free-energy barriers to a layer's decomposition on metals were 51% off, mostly too high, which misses, and is no better than guessing one value for all (rev-vdW-DF2 was 50% off, and misses). The worst was four times too high, in a perfect layer that left its fragments no free site, and 3 more layers gave no value. The 10 chances that a precursor reacts at a collision were 4.2 decades off, too high in 8, which misses, and is no better than guessing one value for all (rev-vdW-DF2 was 4.0 decades off, too high in 8, and misses). About half of those references are our estimates from the dose that saturates a face, whereas the calculation is for its best site. The 12 chances that H₂ or CH₄ reacts at a collision with a metal were 1.6 decades off, too high in 12, which passes (rev-vdW-DF2 was 1.0 decades off, too high in 10, and passes). The 43 full layers' densities were 27% off, which misses. On metals the outcome was right for 42 of 43 molecules that react on heating, and 18 of 27 that leave whole, which misses. Another 5 of its slowest cases hadn't ended. No rate was checked for a precursor of Mo, Ru or Hf, on a native oxide, or for any precursor on a layer. The Al₂O₃ slab isn't in its lowest form. The values here count from the slab as it was prepared, unless they say otherwise.", "definitions": "Energies are electronic ones, in eV, with no zero-point term. A binding energy, a top and a reaction energy count from the surface and the molecule apart, and are negative where they lie lower. A reaction's top is its highest saddle, or what stands in for one, and its products may lie higher still. Its barrier is that top above the whole molecule's bound state, as it's given. No barrier was searched between that state and the gas or a path's start, so the desorption barrier is taken as the binding's size. A reaction's values are those of the site where its path was followed, and its product may lie lower at another. A table of the fastest reaction's rates takes each method's own fastest at each temperature. A star marks what is bound to the surface, and ·H a molecule or ligand that has taken up a hydrogen.", "rates": {"about": "Rates are by transition-state theory, from each named method's energies on r²SCAN+rVV10's structures, with a value for each temperature. The spread is the range of the methods' logarithms. rev-vdW-DF2 and optB88-vdW are close kin, so their agreement shows little. Gases are ideal, with their translation, rigid rotation, symmetry number and spin. Calculated vibrations are r²SCAN+rVV10's harmonic ones, of the whole molecule and of the surface's light atoms that it engages. A small imaginary one counts as real, and any under 50 cm⁻¹ is raised to that. Estimated vibrations come from a rule of ours, which turns a gas's rigid motions into soft vibrations and is fitted to calculated ones, so their prefactors are only typical ones. On 919 calculated states, most of them outside that fit, it misses the free energy's thermal part by 12% on average (about 13-fold in a rate at 280 °C), and by far more with bulky ligands, so it's shifted to match a like calculated state where there is one. Every site is taken to cover 0.2 nm², to match the calculated one, to ignore its neighbours and to trap each molecule that strikes it while it's empty. Desorption follows from that by detailed balance. “At once” marks a constant over kT/h, about 10¹³ s⁻¹, where this theory fails and no spread is given. A reaction's rate is how fast an unreacted site is converted for good, if that were its only reaction. A product can fall back until its by-product leaves, or until a further step uses it up, which is assumed to take a second. Only the time that a site spends unreacted is counted, so a rate can exceed that step's. An H atom that splits off an arriving molecule on a metal is assumed not to return. The rate includes the wait for a molecule, so it can't exceed the collisions, and methods that all reach that limit may still differ on the barrier. Tunnelling, other conformers and a weakly bound molecule's free gliding are left out, so the spread isn't the whole error. These are single steps on an ideal face, and not rates of growth.", "celsius": [250, 400, 550], "pressures_Pa": {"precursor": 10, "co-reactant": 100}}, "surfaces": {"TiN(100)": {"is": "bare TiN(100)", "work_function_eV": {"r²SCAN+rVV10": 2.79}}, "Al₂O₃": {"is": "amorphous Al₂O₃ with 7.2 OH per nm²", "note": "This is one patch of 1.1 nm² of one glass, whose sites differ from each other and from other patches'.", "slab's_band_edges_from_the_vacuum_eV": {"r²SCAN+rVV10": {"highest_filled": -6.72, "lowest_empty": -2.14}, "HSE06-D3(BJ)": {"highest_filled": -7.6, "lowest_empty": -1.92}}}}, "precursor_on_the_clean_surfaces": {"TiN(100)": {"cell": "1.16 nm², 104 atoms before the gas, 3×3 k-points and 570 eV", "whole_molecule": {"held_by": "1 bond between its W and the face's N and 4 bonds between its F and the face's Ti", "shortest_distances_Å": {"its W to the face's N": 2.05, "its F to the face's Ti": 2.03}, "its_most_stretched_bond": "W–F, by 13%", "bader_charge_of_the_bound_molecule_e": -1.38, "binding_energy_eV": {"r²SCAN+rVV10": -3.66, "rev-vdW-DF2": -2.94, "optB88-vdW": -3.18, "spread": "0.72 eV (20%)"}, "vibrations": "calculated", "desorption": {"log10_prefactor_per_second_at_400_C": 17.7, "log10_rate_constant_per_second": {"r²SCAN+rVV10": [-16.3, -8.7, -3.9], "rev-vdW-DF2": [-9.4, -3.3, 0.5], "optB88-vdW": [-11.7, -5.1, -1.0], "spread": [6.9, 5.4, 4.4]}}}, "fastest_reaction_by_r²SCAN+rVV10_at_400_C": {"equation": "WF₆ → WF₅* + F*", "sort": "scission of its W–F bond", "lengths_at_its_top_Å": {"W–F, parting": 2.82}, "bader_charge_of_the_gas's_atoms_at_its_end_e": -1.73, "barrier_eV": {"r²SCAN+rVV10": 0.54, "rev-vdW-DF2": 0.58, "optB88-vdW": 0.54, "spread": "0.04 eV (7%)"}, "top_eV": {"r²SCAN+rVV10": -3.12, "rev-vdW-DF2": -2.36, "optB88-vdW": -2.65, "spread": "0.76 eV (24%)"}, "reaction_energy_eV": {"r²SCAN+rVV10": -4.99, "rev-vdW-DF2": -4.08, "optB88-vdW": -4.39, "spread": "0.91 eV (18%)"}, "vibrations": "calculated", "log10_prefactor_per_second_at_400_C": 13.1}, "log10_rate_of_the_fastest_reaction_per_site_per_second": {"r²SCAN+rVV10": [4.1, 4.1, 4.0], "rev-vdW-DF2": [4.1, 4.1, 4.0], "optB88-vdW": [4.1, 4.1, 4.0], "spread": [0.0, 0.0, 0.0]}}, "Al₂O₃": {"cell": "1.11 nm², 111 atoms before the gas, 1×1 k-points and 570 eV", "doubts": ["Some of these results are doubtful; see the notes after them."], "whole_molecule": {"held_by": "1 bond between its W and the face's O, 1 bond between its F and the face's Al and 4 hydrogen bonds between its F and the face's H", "shortest_distances_Å": {"its W to the face's O": 1.77, "its F to the face's Al": 1.92, "its F to the face's H": 1.41}, "its_most_stretched_bond": "W–F, by 14%", "bader_charge_of_the_bound_molecule_e": -0.68, "binding_energy_eV": {"r²SCAN+rVV10": -1.97, "rev-vdW-DF2": -1.42, "optB88-vdW": -1.66, "HSE06-D3(BJ)": -1.86, "ωB97M-V": -2.02, "spread": "0.60 eV (30%)"}, "vibrations": "calculated", "desorption": {"log10_prefactor_per_second_at_400_C": 18.4, "log10_rate_constant_per_second": {"r²SCAN+rVV10": [0.9, 4.8, 7.3], "rev-vdW-DF2": [6.2, 8.9, 10.6], "optB88-vdW": [3.9, 7.2, 9.2], "HSE06-D3(BJ)": [1.9, 5.6, 7.9], "ωB97M-V": [0.4, 4.5, 7.0], "spread": [5.8, 4.4, 3.6]}}}, "fastest_reaction_by_r²SCAN+rVV10_at_400_C": {"equation": "O–H* + WF₆ → O–WF₅* + HF", "doubts": ["Its top is the highest structure on the lowest way through all that DFT's search calculated, and may be no true saddle.", "Some of these results are doubtful; see the notes after them."], "sort": "exchange of its F with the face's O–H", "lengths_at_its_top_Å": {"O–H, parting": 1.32, "H–F, forming": 1.05, "W–O, forming": 1.91}, "barrier_eV": {"r²SCAN+rVV10": 1.33, "rev-vdW-DF2": 1.09, "optB88-vdW": 1.16, "HSE06-D3(BJ)": 1.29, "ωB97M-V": 1.48, "spread": "0.39 eV (29%)"}, "top_eV": {"r²SCAN+rVV10": -0.64, "rev-vdW-DF2": -0.33, "optB88-vdW": -0.5, "HSE06-D3(BJ)": -0.57, "ωB97M-V": -0.54, "spread": "0.31 eV (48%)"}, "reaction_energy_with_the_by_product_in_the_gas_eV": {"r²SCAN+rVV10": -1.24, "rev-vdW-DF2": -1.05, "optB88-vdW": -1.21, "HSE06-D3(BJ)": -1.45, "ωB97M-V": -1.34, "spread": "0.40 eV (32%)"}, "desorption_barrier_of_the_by_product_eV": {"r²SCAN+rVV10": 0.55, "rev-vdW-DF2": 0.49, "optB88-vdW": 0.52, "HSE06-D3(BJ)": 0.48, "ωB97M-V": 0.48, "spread": "0.07 eV (13%)"}, "vibrations": "calculated", "log10_prefactor_per_second_at_400_C": 13.9, "notes_on_the_results": {"doubts": ["An approximate top stands in for its transition state, so its rate is rough."]}}, "log10_rate_of_the_fastest_reaction_per_site_per_second": {"r²SCAN+rVV10": [1.8, 3.5, 2.9], "rev-vdW-DF2": [2.1, 1.5, 1.1], "optB88-vdW": [3.2, 2.7, 2.1], "HSE06-D3(BJ)": [2.2, 3.2, 2.5], "ωB97M-V": [0.4, 2.9, 2.4], "spread": [2.8, 2.0, 1.8]}, "other_reactions": [{"equation": "WF₆ → WF₅* + F*", "doubts": ["Some of these results are doubtful; see the notes after them."], "r²SCAN+rVV10": {"top_eV": -1.46, "reaction_energy_eV": -1.61}, "notes_on_the_results": {"doubts": ["At 400 °C its product mostly falls back.", "Its saddle is very loose, or another motion's."]}}], "notes_on_the_results": {"doubts": ["2 of the face's protons moved to, or well towards, another atom under the bound molecule. The binding includes that, and no barrier to it was searched for."]}}}, "co_reactant_on_the_clean_surface": {"TiN(100)": {"cell": "1.16 nm², 104 atoms before the gas, 3×3 k-points and 510 eV", "whole_molecule": {"held_by": "no bond or hydrogen bond, going by distances", "shortest_distances_Å": {"its H to the face's Ti": 2.24}, "bader_charge_of_the_bound_molecule_e": -0.02, "binding_energy_eV": {"r²SCAN+rVV10": -0.18, "rev-vdW-DF2": -0.12, "optB88-vdW": -0.13, "spread": "0.06 eV (33%)"}, "vibrations": "calculated", "desorption": {"log10_rate_constant_per_second": {"r²SCAN+rVV10": ["at once", "at once", "at once"], "rev-vdW-DF2": ["at once", "at once", "at once"], "optB88-vdW": ["at once", "at once", "at once"]}}}, "fastest_reaction_by_r²SCAN+rVV10_at_400_C": {"equation": "H₂ → H* + H*, on the face's metal atoms", "doubts": ["Some of these results are doubtful; see the notes after them."], "sort": "scission of its H–H bond on the face's metal atoms", "lengths_at_its_top_Å": {"H–H, parting": 1.4}, "bader_charge_of_the_gas's_atoms_at_its_end_e": -1.01, "barrier_eV": {"r²SCAN+rVV10": 1.18, "rev-vdW-DF2": 1.27, "optB88-vdW": 1.26, "spread": "0.09 eV (8%)"}, "top_eV": {"r²SCAN+rVV10": 1.01, "rev-vdW-DF2": 1.16, "optB88-vdW": 1.13, "spread": "0.15 eV (15%)"}, "reaction_energy_eV": {"r²SCAN+rVV10": 0.34, "rev-vdW-DF2": 0.64, "optB88-vdW": 0.52, "spread": "0.30 eV (88%)"}, "vibrations": "calculated", "log10_prefactor_per_second_at_400_C": 12.2, "notes_on_the_results": {"doubts": ["By r²SCAN+rVV10 at 400 °C its H could return within a second, so its rate holds only if that H is carried off."]}}, "log10_rate_of_the_fastest_reaction_per_site_per_second": {"r²SCAN+rVV10": [-5.1, -3.0, -1.7], "rev-vdW-DF2": [-6.6, -4.2, -2.6], "optB88-vdW": [-6.3, -4.0, -2.5], "spread": [1.5, 1.2, 0.9]}, "other_reactions": [{"equation": "H₂ → H* + H*, with one H going to the face's N", "r²SCAN+rVV10": {"top_eV": 0.68, "reaction_energy_eV": 0.59}, "notes_on_the_results": {"doubts": ["At 400 °C its product mostly falls back."]}}]}}, "co_reactant_on_what_the_precursor_leaves_at_250_C": {"Al₂O₃": {"the_fragment": "It's the product of O–H* + WF₆ → O–WF₅* + HF. The fragment is taken as given. By r²SCAN+rVV10 at 250 °C and 10 Pa it forms at 10^1.8 s⁻¹ for each site. That first reaction has doubts of its own. An atom that is called the face's may be the fragment's.", "cell": "1.11 nm², 116 atoms before the gas, 1×1 k-points and 570 eV", "whole_molecule": {"held_by": "no bond or hydrogen bond, going by distances", "shortest_distances_Å": {"its H to the face's H": 2.05}, "bader_charge_of_the_bound_molecule_e": 0.01, "binding_energy_eV": {"r²SCAN+rVV10": -0.1, "rev-vdW-DF2": -0.11, "optB88-vdW": -0.14, "HSE06-D3(BJ)": -0.14, "ωB97M-V": -0.12, "spread": "0.04 eV (40%)"}, "vibrations": "calculated", "desorption": {"log10_prefactor_per_second_at_400_C": 12.7, "log10_rate_constant_per_second": {"r²SCAN+rVV10": [12.8, 12.8, 12.8], "rev-vdW-DF2": [12.7, 12.7, 12.7], "optB88-vdW": [12.4, 12.5, 12.5], "HSE06-D3(BJ)": [12.4, 12.5, 12.5], "ωB97M-V": [12.7, 12.7, 12.7], "spread": [0.4, 0.3, 0.3]}}}, "fastest_reaction_by_r²SCAN+rVV10_at_400_C": {"equation": "WF₅* + H₂ → WHF₄* + HF", "doubts": ["Some of these results are doubtful; see the notes after them."], "sort": "transfer of its hydrogen to the fragment's F", "lengths_at_its_top_Å": {"H–H, parting": 1.03, "H–F, forming": 1.13, "W–H, forming": 1.85}, "barrier_eV": {"r²SCAN+rVV10": 1.72, "rev-vdW-DF2": 1.78, "optB88-vdW": 1.85, "HSE06-D3(BJ)": 1.78, "ωB97M-V": 1.81, "spread": "0.13 eV (8%)"}, "top_eV": {"r²SCAN+rVV10": 1.62, "rev-vdW-DF2": 1.67, "optB88-vdW": 1.71, "HSE06-D3(BJ)": 1.64, "ωB97M-V": 1.69, "spread": "0.09 eV (6%)"}, "reaction_energy_with_the_by_product_in_the_gas_eV": {"r²SCAN+rVV10": 1.66, "rev-vdW-DF2": 1.58, "optB88-vdW": 1.63, "HSE06-D3(BJ)": 1.35, "ωB97M-V": 1.39, "spread": "0.31 eV (19%)"}, "desorption_barrier_of_the_by_product_eV": {"r²SCAN+rVV10": 0.15, "rev-vdW-DF2": 0.0, "optB88-vdW": 0.03, "HSE06-D3(BJ)": -0.05, "ωB97M-V": 0.05, "spread": "0.20 eV (133%)"}, "vibrations": "calculated", "log10_prefactor_per_second_at_400_C": 10.1, "notes_on_the_results": {"doubts": ["Another proposed path, which might be lower, came to nothing in DFT."]}}, "log10_rate_of_the_fastest_reaction_per_site_per_second": {"r²SCAN+rVV10": [-12.8, -9.2, -6.9], "rev-vdW-DF2": [-13.3, -9.6, -7.2], "optB88-vdW": [-13.7, -9.9, -7.5], "HSE06-D3(BJ)": [-13.0, -9.4, -7.0], "ωB97M-V": [-13.5, -9.7, -7.3], "spread": [0.9, 0.7, 0.6]}}}, "comparison": {"about": "These are calculated steps on ideal slabs, and no forecast of whether or where a film grows, even where the methods agree. A rule that we built on such steps called 22 of 50 published cases of selective deposition rightly (44%), where always saying “no selectivity” gets 25. What follows comes from the same states as the rates above. The precursor's uptake is how often an empty site gains it for at least a second. Where the bound molecule stays that long, every collision is assumed to count, less any that a calculated saddle before that state turns back. Otherwise it's the collisions times the chance of its likeliest reaction that leaves its central atom there. It has a range where a product can fall back or carry that atom off, or where the whole molecule, if it ignored its neighbours, would fill most sites but leaves within a second, as the further step that uses that state up takes a second or no time. Where r²SCAN+rVV10 has a by-product leave within that second, its calculated exit is the further step, and gives no range.", "log10_of_the_precursor's_uptake_on_TiN(100)_over_that_on_Al₂O₃": {"r²SCAN+rVV10": [0.1, 0.5, "0.0 to 1.1"], "rev-vdW-DF2": ["0.0 to 2.0", "0.0 to 2.6", "0.1 to 2.9"], "optB88-vdW": [0.6, "0.0 to 1.4", "0.0 to 1.9"], "spread": [1.9, 2.1, 1.8]}, "at_400_C": "By r²SCAN+rVV10, on TiN(100) the precursor binds by 3.7 eV and stays, and is assumed to be taken up at every collision, which is an upper limit, as any barrier on its way in is left out. On Al₂O₃ the precursor is taken up by reacting (O–H* + WF₆ → O–WF₅* + HF), at very roughly 10^4 s⁻¹. On Al₂O₃ the top is approximate, so the rate is rough. On Al₂O₃ part of that reaction's way has no calculated top, so the rate may be too high. Its calculated uptake is within tenfold on the two by r²SCAN+rVV10, but left undecided between the two by rev-vdW-DF2 and optB88-vdW. It's over 1 s⁻¹ on both by all 3 methods."}}